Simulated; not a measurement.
{"formula": "C20H14Br2", "space_group": "P2_1/c", "property": "Bader charges", "method": {"name": "r²SCAN+rVV10, with Bader's analysis of the density", "program": "our DFT code", "known_error": "In our tests on over 100 crystals, our DFT code's and VASP's mean charges of an element differed by 0.01 e in the median, and by about 0.3 e at most, in perchlorates, where our DFT code's match a calculation with all the electrons."}, "notes": ["Sites are numbered by element in the order of the structure's list, and are given only where an element's atoms differ by 0.05 e or more.", "A Bader charge is not an oxidation state: in a salt it's usually smaller, and in an alloy it also counts how the atoms share the space.", "Our own script averages the atoms' charges, and gives any maximum of the density on a bond between two like atoms of a non-metal or metalloid to those atoms.", "The remaining notes are on the crystal's structure and ground state.", "In a crystal of molecules, the gap in r²SCAN+rVV10 was typically 35 to 45% narrower than by G₀W₀ in our tests."], "structure": {"cell": {"a": 4.714, "b": 20.944, "c": 8.691, "beta": 121.98}, "sites": [["C", "4e", 0.014, 0.0786, 0.3944], ["C", "4e", 0.0715, 0.0266, 0.32], ["C", "4e", 0.1856, 0.5847, 0.6524], ["C", "4e", 0.2158, 0.1517, 0.6548], ["C", "4e", 0.2359, 0.6375, 0.5749], ["C", "4e", 0.2671, 0.0982, 0.5736], ["C", "4e", 0.3061, 0.6152, 0.2089], ["C", "4e", 0.3732, 0.5091, 0.9117], ["C", "4e", 0.4271, 0.5636, 0.8286], ["C", "4e", 0.4616, 0.1706, 0.8258], ["H", "4e", -0.017, 0.178, 0.5824], ["H", "4e", 0.0497, 0.0596, 0.9261], ["H", "4e", 0.0444, 0.6531, 0.4403], ["H", "4e", 0.1247, 0.5126, 0.3154], ["H", "4e", 0.263, 0.6649, 0.2291], ["H", "4e", 0.4395, 0.616, 0.1375], ["H", "4e", 0.4696, 0.5938, 0.342], ["Br", "4e", 0.3864, 0.2431, 0.9313]], "relaxed_in": "r²SCAN+rVV10", "starting_structure": "a measured one from the Crystallography Open Database"}, "values": {"mean_charges_e": {"C": -0.02, "H": 0.05, "Br": -0.09}, "charges_of_unlike_sites_e": {"C1": 0.0, "C2": -0.03, "C3": -0.03, "C4": 0.0, "C5": 0.01, "C6": -0.01, "C7": -0.02, "C8": -0.01, "C9": -0.01, "C10": -0.12, "H1": 0.09, "H2": 0.04, "H3": 0.08, "H4": 0.03, "H5": 0.04, "H6": 0.04, "H7": 0.01}, "mean_basin_volumes_Å3": {"C": 10.1, "H": 6.4, "Br": 35.9}}, "ground_state": {"method": "r²SCAN+rVV10", "program": "our DFT code", "energy_above_hull_meV_per_atom": 124, "magnetic_order": "none"}, "run_times": {"this_property": ["Our DFT code, r²SCAN+rVV10 single point with Bader charges (72 atoms, 56 k-points): 81 s on 16 vCPUs (Intel Xeon)."]}}